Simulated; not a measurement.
{"formula": "BaPtBiSb", "space_group": "Cmcm", "property": "electric field gradients and quadrupole couplings", "method": {"name": "r²SCAN+rVV10", "program": "dft", "known_error": "These runs use's own PAW data, which differ from the ground state's."}, "notes": ["Spin–orbit coupling is left out, which can move the gradients at and beside Pt, Bi and Sb. In our tests it moved some heavy elements' by next to nothing, and Bi's in Bi₂Se₃ by over half.", "We haven't compared a gradient at Pt with measurement, so the known error doesn't cover it."], "caution": "Some of these results are doubtful; see the notes after them.", "values": {"sites": {"Ba": {"Vzz_1e21_V_per_m2": -0.85, "asymmetry": 0.73, "isotope": "137Ba", "quadrupole_coupling_size_MHz": 4.86, "highest_NQR_line_MHz": 2.64}, "Pt": {"Vzz_1e21_V_per_m2": -5.39, "asymmetry": 0.69}, "Bi": {"Vzz_1e21_V_per_m2": -67.9, "asymmetry": 0.67, "Vzz_axis": "along a", "isotope": "209Bi", "quadrupole_coupling_size_MHz": 693, "highest_NQR_line_MHz": 111}, "Sb": {"Vzz_1e21_V_per_m2": -15.8, "asymmetry": 0.27, "isotope": "121Sb", "quadrupole_coupling_size_MHz": 208, "highest_NQR_line_MHz": 61.5}}}, "structure": {"cell": {"a": 4.902, "b": 18.81, "c": 5.057}, "sites": [["Ba", "4c", 0, 0.1095, 0.25], ["Pt", "4c", 0, 0.3056, 0.25], ["Bi", "4c", 0, 0.4537, 0.25], ["Sb", "4c", 0, 0.7474, 0.25]], "relaxed_in": "r²SCAN+rVV10", "starting_structure": "a calculated one from the Open Quantum Materials Database"}, "ground_state": {"method": "r²SCAN+rVV10", "program": "dft", "energy_above_hull_meV_per_atom": 0, "magnetic_order": "none"}, "notes_on_the_results": {"notes": ["The gradients are for atoms at rest. Vzz is the tensor's principal value of largest size. A coupling is the size of eQVzz/h, for the isotope's tabulated quadrupole moment Q (Stone, IAEA, INDC(NDS)-0833, 2021, and for Bi arXiv:2503.19488).", "By Löwdin's projections in the DFT code, Bi's p orbital along the axis of Vzz holds 1.35 electrons, and the two across it 1.03 each on average. These counts move charge from anions to cations, so they compare only between sites with like neighbours, and to about 0.03 electron. In our tests such counts followed large changes of a gradient, but not always those of about 10%.", "The gradient at Pt is what is left of large parts that cancel.", "At Ba, Pt and Sb, a coarser mesh of k-points may change the gradient by up to a quarter, or by 0.04 × 10²¹ V/m² where it is small."]}, "run_times": {"this_property": ["r²SCAN+rVV10 single point with electric field gradients (8 atoms, 1,728 k-points): 45 s on 4 vCPUs (Intel Xeon).", "r²SCAN+rVV10 single point with electric field gradients on a coarser k-mesh as a check (8 atoms, 972 k-points): 35 s on 4 vCPUs (Intel Xeon).", "r²SCAN+rVV10 single point (8 atoms, 400 k-points): 15 s on 16 vCPUs (AMD EPYC).", "Together these used 9.3 vCPU-minutes."]}}